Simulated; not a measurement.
{"formula": "LiCmCu2P2", "space_group": "P-3m1", "property": "magnetic ground state among collinear orders", "method": {"name": "r²SCAN", "program": "dft", "known_error": "On compounds of Ce, Yb and the actinides in our tests, it told rightly whether a magnet has a net moment or is an antiferromagnet in 29 of 41, and gave moments to 30 of 43 that have no magnetic order."}, "notes": ["The moments are spins alone, and a site's is that within a sphere whose radius is about 0.4 of its atom's shortest bond.", "The values with spin–orbit coupling rest on a further run, with no atom moved and the spins started along c. All the others leave it out.", "The polarisation is averaged over about 0.1 eV.", "Nearly all the compounds of Cm from which the hull is built are copies of like elements' compounds, so a missing competing phase is likelier than usual.", "r²SCAN can choose the wrong magnetic order in a metal."], "caution": "Some of these results are doubtful; see the notes after them.", "values": {"magnetic_order": "ferromagnetic", "kind_of_order_is_decided_in_this_method": true, "net_moment_μB_per_formula_unit": 7.0, "magnetisation_T": 0.89, "site_moments_μB": {"Cm": 6.74, "P": -0.03}, "spin_polarisation_at_fermi_level_percent": 89, "with_spin_orbit": {"sizes_of_spin_moments_μB": {"Cm": 6.57}, "net_spin_moment_μB_per_formula_unit": 6.83}, "without_it_on_the_same_k_points": {"sizes_of_spin_moments_μB": {"Cm": 6.74}, "net_spin_moment_μB_per_formula_unit": 7.0}, "list_of_orders": [{"order": "parallel spins", "energy_meV_per_magnetic_atom": 0}, {"order": "spins opposed in none of the Cm–Cm pairs at 3.99 Å, all at 6.66 Å and none at 6.91 Å", "energy_meV_per_magnetic_atom": 10.5}, {"order": "spins opposed in 1/3 of the Cm–Cm pairs at 3.99 Å, none at 6.66 Å and 2/3 at 6.91 Å", "energy_meV_per_magnetic_atom": 10.7}, {"order": "spins opposed in 2/3 of the Cm–Cm pairs at 3.99 Å, all at 6.66 Å and 2/3 at 6.91 Å", "energy_meV_per_magnetic_atom": 12.0}]}, "structure": {"cell": {"a": 3.987, "c": 6.661}, "sites": [["Li", "1a", 0, 0, 0], ["Cm", "1b", 0, 0, 0.5], ["Cu", "2d", "1/3", "2/3", 0.1624], ["P", "2d", "1/3", "2/3", 0.767]], "relaxed_in": "r²SCAN", "starting_structure": "a calculated one, made by putting other elements into a structure from the Materials Project or the Crystallography Open Database, with its cell estimated from like compounds, by learned potentials and a fit to DFT's volumes"}, "ground_state": {"method": "r²SCAN", "program": "dft", "energy_above_hull_meV_per_atom": 0}, "notes_on_the_results": {"notes": ["By their coarse meshes of k-points, the list's energies can be several meV off.", "This is the lowest state found from seven collinear starts. The list's distances and energies, per Cm, are from rougher runs with fewer k-points, on the structure relaxed from parallel spins. With the full k-points, and relaxed only where that promised a gain, the best other state lies 8.8 meV per Cm higher. The list leaves out further states, from +14.5 up.", "The minority spin has a gap of 0.30 eV, with the Fermi level within 0.05 eV of its upper edge."]}}